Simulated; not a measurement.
{"formula": "CuGeSbO5", "space_group": "C2/c", "property": "Mössbauer parameters", "of": {"nucleus": "121Sb"}, "method": {"name": "r²SCAN", "program": "dft", "known_error": "In our tests its isomer shifts missed 16 measured ones by 0.5 mm/s on average, and its quadrupole couplings missed 83 measured ones of various elements, three of them Sb's, by 10% in the median."}, "notes": ["The parameters are for atoms at rest. Velocities are for the γ ray of 37.13 keV. The coupling is eQVzz, for the ground level's tabulated quadrupole moment Q of −543 mb (Stone, IAEA, INDC(NDS)-0833, 2021).", "The isomer shift is against InSb, from the density at the nucleus by a straight line that is fitted to the measured shifts of 16 sites. In our tests that line put InSb itself at +0.47 mm/s, and not at zero. How well it ranks similar crystals hasn't been tested.", "Spin–orbit coupling is left out, which can move the gradients at and beside Sb. In our tests it moved some heavy elements' by next to nothing, and Bi's in Bi₂Se₃ by over half.", "The remaining notes are on the crystal's structure and ground state.", "r²SCAN binds monovalent Cu in oxides too weakly against divalent Cu and the metal, by about 0.1 eV for each Cu atom in our test against measurement. So it makes Cu₂O unstable against CuO and Cu, though the real one is stable.", "r²SCAN puts Cu's and Ag's filled d levels too high, so such a compound's gap is typically 0.8 to 1.5 eV too narrow, and can close."], "values": {"sites": {"Sb": {"isomer_shift_mm_per_s": 7.47, "quadrupole_coupling_mm_per_s": -3.51, "Vzz_1e21_V_per_m2": 8.01, "asymmetry": 0.47, "Vzz_axis": "at 72° to its shortest bond (to O)"}}}, "structure": {"cell": {"a": 6.121, "b": 9.282, "c": 7.301, "beta": 113.44}, "sites": [["Cu", "4e", 0, 0.3143, 0.25], ["Ge", "4e", 0, 0.7017, 0.25], ["Sb", "4a", 0, 0, 0], ["O", "4e", 0, 0.0811, 0.25], ["O", "8f", 0.1543, 0.1835, 0.6435], ["O", "8f", 0.1876, 0.4085, 0.9419]], "relaxed_in": "r²SCAN", "starting_structure": "a calculated one from the Alexandria database"}, "ground_state": {"method": "r²SCAN", "program": "dft", "energy_above_hull_meV_per_atom": 86, "magnetic_order": "none"}, "notes_on_the_results": {"notes": ["By Löwdin's projections, Sb's valence shell holds 1.01 s and 1.73 p electrons, of which the p orbital along the axis of Vzz holds 0.57 electrons, and the two across it 0.58 each on average. These counts move charge from anions to cations, so they compare only between sites with like neighbours, and to about 0.03 electron. In our tests an imbalance of under 0.2 electron followed the gradient poorly. In a few test crystals an s electron was worth about −19 mm/s of shift, and a p electron +1."]}, "run_times": {"this_property": ["r²SCAN single point with electric field gradients, 2 runs (16 atoms): 16 s (567 k-points) and 32 s (1,210 k-points) on 16 vCPUs (AMD EPYC).", "r²SCAN single point (16 atoms, 567 k-points): 22 s on 16 vCPUs (AMD EPYC).", "Together these used 19 vCPU-minutes."]}}